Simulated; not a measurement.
{"formula": "In3AsSe6", "space_group": "P-1", "property": "point defect", "of": {"defect": "Se on As's site"}, "method": {"name": "HSE06 supercell at one k-point, with the atoms held where r²SCAN+rVV10 left them after a search in PBEsol, and corrected for its size", "program": "VASP 6.6.1, with our DFT code for the band gap and the permittivities, and pydefect 0.10.1 for the correction", "known_error": "This sort of defect wasn't checked systematically, but donors' levels deeper than 0.1 eV were 0.3 eV from measured ones on average, and anion vacancies' 0.5 eV."}, "notes": ["Charges from +1 to −1 were calculated, in a supercell of 60 atoms whose images lie 12.1 Å apart. There, at one mean-value k-point, away from Γ, VASP relaxed eleven defect structures with PBEsol, and then, with r²SCAN+rVV10, the best at each charge that the defect held. A relaxation stops, often at its first step in the second functional, once it is predicted to gain under 4 meV more in the first or 8 meV in the second, and that gain is counted. One that runs out of steps may have up to 50 meV left. The size correction (after Kumagai and Oba) uses a static permittivity of 13.2 to 18.9 by axis.", "Only the nearest neighbours are listed, so longer bonds may be left out."], "caution": "Some of these results are doubtful; see the notes after them.", "structure": {"cell": {"a": 4.043, "b": 11.41, "c": 12.851, "alpha": 108.5, "beta": 92.4, "gamma": 102.27}, "sites": [["In", "2i", 0.0411, 0.1721, 0.1185], ["In", "2i", 0.2369, 0.6769, 0.2775], ["In", "2i", 0.347, 0.6409, 0.6429], ["As", "2i", 0.1261, 0.0899, 0.7663], ["Se", "2i", 0.0459, 0.192, 0.3383], ["Se", "2i", 0.2651, 0.5461, 0.4054], ["Se", "2i", 0.2572, 0.9506, 0.0939], ["Se", "2i", 0.2898, 0.3358, 0.8579], ["Se", "2i", 0.2704, 0.9144, 0.3806], ["Se", "2i", 0.3694, 0.6657, 0.8599]], "relaxed_in": "r²SCAN+rVV10", "starting_structure": "a calculated one from the Alexandria database"}, "values": {"host_band_gap_eV": 1.41, "stable_charges": [1, 0, -1], "transition_levels": [{"charges": "+1/0", "above_valence_band_eV": 0.68, "below_conduction_band_eV": 0.73}, {"charges": "0/-1", "above_valence_band_eV": 0.9, "below_conduction_band_eV": 0.51}]}, "ground_state": {"method": "r²SCAN+rVV10", "program": "our DFT code", "energy_above_hull_meV_per_atom": 35, "magnetic_order": "none"}, "notes_on_the_results": {"notes": ["VASP then ran HSE06 on four of the defect's structures and on the perfect cell, with the atoms held. Those are the states that were stable in r²SCAN or might become so, and the hybrid hasn't tested any other charge. The valence-band top is the perfect cell's highest level, moved by r²SCAN's step from its k-point to the true top, and the gap of 1.4 eV is HSE06's by our DFT code.", "As the Fermi level rises through the gap, the defect's charge goes from +1 to 0, then −1. (+1/0) lies 0.68 eV above the valence-band top and 0.73 eV below the conduction-band bottom. (0/−1) lies 0.90 eV above the valence-band top and 0.51 eV below the conduction-band bottom.", "Counting from the valence-band top, the study from r²SCAN+rVV10's energies, in the same gap, has (+1/0) at 0.63 eV; (0/−1) unsettled at 0.92 eV. That study's energy at a charge of 0 isn't plain r²SCAN's, whose self-interaction tends to spread a carrier. The trapped electron's energy is taken from its orbital, as calculated in the same structure without that carrier. Not all of that study's levels are settled.", "At a charge of +1, it has 4 Se at 2.37 to 2.88 Å, where As had 4 Se at 2.41 to 2.98 Å. At a charge of 0, with one unpaired electron and 74% of the atoms' spin on two Se, it has 2 Se at 2.34 to 2.45 Å, where As had 3 Se at 2.41 to 2.60 Å (of which 1 Se is now 3.08 Å away). At a charge of −1, it has 3 Se at 2.35 to 2.84 Å, where As had 3 Se at 2.41 to 2.60 Å (of which 1 Se is now 3.52 Å away), and lies 0.3 Å off the site, and one Se atom has moved 0.8 Å away from the defect's site.", "With self-interaction taken out, the study in r²SCAN traps an electron 0.78 eV from the conduction-band bottom, at a charge of 0. Methods can differ by half an eV or more on such a carrier, even on one structure.", "The charge 0 is stable by only 0.11 eV, which is within this method's error, so it may not be stable at all.", "The remaining notes are on the crystal's structure and ground state.", "The crystal's relaxation moved far from the starting structure.", "The crystal's strongest bonds, judged by their lengths, formed layers before its relaxation, and now form a three-dimensional network.", "At its size, the gap in r²SCAN+rVV10 is typically 20 to 40% too narrow, by our tests, and can be under half the real one."]}, "run_times": {"this_property": ["Our DFT code, r²SCAN single point, 2 runs (20 atoms): 23 s (20 k-points) and 40 s (90 k-points) on 4 vCPUs.", "Our DFT code, r²SCAN single point with band energies, 3 runs (20 atoms, 20 k-points): from 16 s (bands at 30 k-points) to 25 s (bands at 75 k-points) on 16 vCPUs, summing to 66 s.", "Our DFT code, r²SCAN single point with band energies, 2 runs (20 atoms): 33 s (48 k-points, bands at 4 k-points) and 1.9 min (20 k-points, bands at 61 k-points) on 4 vCPUs.", "Our DFT code, HSE06 single point with band energies (20 atoms, 24 k-points, bands at 6 k-points): 3.7 min on 32 vCPUs (AMD EPYC).", "Our DFT code, r²SCAN DFPT Γ-point phonons, permittivity and Born charges with their ground state (20 atoms, 32 k-points, further k-points of its own for the field's response): 5.3 min on 16 vCPUs (Intel Xeon).", "pydefect, finite-size charge corrections, 15 runs: 2 to 3 s each on 4 vCPUs, summing to 32 s.", "Its runs, timed or not, include those on the perfect crystal, and the semilocal search for the defect's structures."]}}